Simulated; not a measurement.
{"formula": "LaCuOSe", "space_group": "P4/nmm", "property": "relaxed structure and ground state", "method": {"name": "PBE", "program": "VASP 6.6.1", "in_general": "The crystal is relaxed with density functional theory in VASP, a plane-wave PAW code, using PBE, a GGA functional, with spin. DFT starts from a learned potential's guess (PET-MAD or PET-OMat) where that lies near the starting structure, and from the starting structure too where the guess goes far. A few collinear magnetic orders are tried wherever a moment survives, and the relaxation keeps the starting symmetry unless such an order lowers it. All this is at 0 K, for perfectly ordered crystals, without zero-point energy, spin–orbit coupling, a Hubbard U or long-range dispersion forces. VASP gives the energies, forces and stresses, and our own optimiser moves the atoms and the cell, with the stress corrected for the finite cutoff."}, "values": {"volume_Å3_per_atom": 18.37, "density_g_per_cm3": 6.72, "formation_energy_eV_per_atom": -2.009, "band_gap_eV": 1.49, "least_direct_gap_eV": 1.49, "magnetic_order": "none"}, "structure": {"origin_choice": 2, "cell": {"a": 4.075, "c": 8.848}, "sites": [["La", "2c", 0.25, 0.25, 0.3604], ["Cu", "2a", 0.75, 0.25, 0], ["O", "2b", 0.75, 0.25, 0.5], ["Se", "2c", 0.25, 0.25, 0.8313]], "relaxed_in": "PBE", "starting_structure": "a measured one from the Crystallography Open Database", "before_relaxation": {"space_group": "P4/nmm", "origin_choice": 2, "cell": {"a": 4.067, "c": 8.798}, "sites": [["La", "2c", 0.25, 0.25, 0.3602], ["Cu", "2a", 0.75, 0.25, 0], ["O", "2b", 0.75, 0.25, 0.5], ["Se", "2c", 0.25, 0.25, 0.8302]]}}, "measured": ["Measured at an unlisted temperature: a = 4.067 Å and c = 8.798 Å (Ueda and Hosono, Thin Solid Films 411, 115, 2002; COD 1532344). The relaxed volume is 1.0% larger. In the measured cell, the relaxed fractional coordinates put every atom within 0.01 Å of its measured place."], "notes_on_the_results": {"notes": ["Relaxed LaCuOSe: space group P4/nmm, 8 atoms in the primitive cell, 18.37 Å³ per atom, 6.72 g/cm³", "Neighbours: La has 4 O at 2.38 Å and 4 Se at 3.34 Å [1 more Se at 4.17 Å]. Cu has 4 Se at 2.53 Å and 4 Cu at 2.88 Å [CuSe₄ tetrahedron]. O has 4 La at 2.38 Å. Se has 4 Cu at 2.53 Å and 4 La at 3.34 Å. The shortest La–Cu distance is 3.78 Å and La–La 3.80 Å.", "Formation energy: −2.009 eV per atom, from double hcp La (space group P6_3/mmc), fcc Cu (space group Fm-3m), O₂ molecules and trigonal Se (space group P3_121).", "Magnetism: no moments survive from a start with parallel spins.", "Band gap (PBE): 1.49 eV, direct, at Γ."]}, "run_times": {"this_calculation": ["VASP, PBE single point, 2 runs (8 atoms): 31 s (128 k-points) and 39 s (32 k-points, spin-polarised, light settings) on 16 vCPUs (AMD EPYC).", "The learned potential PET-OMat, finite-difference Hessian to precondition DFT's relaxation (8 atoms): 22 s on 4 vCPUs (AMD EPYC).", "VASP, PBE relaxation (8 atoms, 32 k-points, 2 steps): 37 s on 16 vCPUs (AMD EPYC).", "VASP, PBE single point with band energies (8 atoms, 64 k-points, bands at 66 k-points): 58 s on 16 vCPUs (AMD EPYC).", "Together these used 45 vCPU-minutes."]}}